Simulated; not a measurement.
{"formula": "CaSi2", "space_group": "P-3m1", "property": "Seebeck coefficient against doping and temperature", "of": {"carriers": "holes"}, "method": {"name": "Boltzmann equation at a constant relaxation time, on r²SCAN's bands with spin–orbit coupling", "program": "The DFT code and BoltzTraP2 26.3.1", "known_error": "In our tests on six undoped semimetals at 300 K, it had the wrong sign in four, and missed the measured coefficients by 9 to 177 μV/K. In later tests with the DFT code on ScAs and WSi₂, whose bands overlap by over 1 eV, it had the right signs, and missed their small coefficients by up to 7 μV/K. Our only test on a doped crystal whose bands overlap by over 0.1 eV in r²SCAN was Cu₃SbSe₄, which is really a semiconductor, and there it missed measured coefficients by up to 340 μV/K."}, "notes": ["Each mass is that of one parabolic band with as many holes and the same conductivity or Seebeck coefficient. Those are of the holes alone, and count the undoped crystal's own among them.", "The values without an axis are for grains of all orientations side by side.", "While one sign of carrier conducts, the coefficient depends on how the relaxation time changes with energy, and not on its length. The second set of values has scattering in proportion to the density of states, which in doped crystals missed measurements by more, nearly always falling short, and sometimes had the wrong sign. Among undoped semimetals it had the measured sign in CoSi, NbP, NbAs, TaAs and ScAs, but on r²SCAN's bands not in Fe₂VAl.", "Doping only moves the Fermi level in the static crystal's bands, which is crude at 10²¹ per cm³. Phonon drag and polarons are left out, and whether the crystal can be so doped or so heated isn't calculated.", "The remaining notes are on the crystal's structure and ground state.", "A real form can lie above another if it is made at high pressure or temperature. DFT can also misrank two forms, as r²SCAN puts rutile above anatase, and hcp Co above bcc."], "caution": "Some of these results are doubtful; see the notes after them.", "structure": {"cell": {"a": 3.882, "c": 4.921}, "sites": [["Ca", "1a", 0, 0, 0], ["Si", "2d", "1/3", "2/3", 0.4149]], "relaxed_in": "r²SCAN", "starting_structure": "a calculated one from the Materials Project"}, "values": {"net_doping_per_cm3": [1e+18, 1e+19, 1e+20, 1e+21], "seebeck_coefficient_microvolt_per_K": {"300 K": [-11, -11, -11, -9], "600 K": [-22, -22, -22, -17], "900 K": [-31, -31, -31, -23]}, "seebeck_coefficient_with_scattering_by_density_of_states_microvolt_per_K": {"300 K": [-5, -5, -6, -5], "600 K": [-10, -10, -10, -7], "900 K": [-14, -14, -14, -8]}, "seebeck_coefficient_by_axis_microvolt_per_K": {"a": {"300 K": [-15, -15, -15, -15], "600 K": [-30, -30, -30, -28], "900 K": [-43, -43, -43, -39]}, "c": {"300 K": [6, 5, 4, 4], "600 K": [7, 7, 8, 11], "900 K": [12, 12, 12, 17]}}, "conductivity_over_relaxation_time_1e18_per_ohm_m_s": {"300 K": [180, 180, 180, 150], "600 K": [180, 180, 180, 150], "900 K": [190, 190, 180, 160]}, "conductivity_over_relaxation_time_by_axis_1e18_per_ohm_m_s": {"a": {"300 K": [210, 210, 210, 160], "600 K": [220, 220, 210, 160], "900 K": [220, 220, 210, 170]}, "c": {"300 K": [120, 120, 120, 130], "600 K": [120, 120, 120, 130], "900 K": [120, 120, 120, 130]}}, "undoped_seebeck_coefficient_microvolt_per_K": {"300 K": -11, "600 K": -22, "900 K": -31}, "undoped_seebeck_coefficient_with_scattering_by_density_of_states_microvolt_per_K": {"300 K": -5, "600 K": -10, "900 K": -14}, "undoped_seebeck_coefficient_by_axis_microvolt_per_K": {"a": {"300 K": -15, "600 K": -30, "900 K": -43}, "c": {"300 K": 6, "600 K": 7, "900 K": 12}}, "undoped_conductivity_over_relaxation_time_1e18_per_ohm_m_s": {"300 K": 180, "600 K": 180, "900 K": 190}, "undoped_conductivity_over_relaxation_time_by_axis_1e18_per_ohm_m_s": {"a": {"300 K": 210, "600 K": 220, "900 K": 220}, "c": {"300 K": 120, "600 K": 120, "900 K": 120}}, "undoped_carriers_of_each_sign_per_cm3": {"300 K": 1.2e+21, "600 K": 1.2e+21, "900 K": 1.2e+21}, "fermi_level_below_the_valence_band_top_eV": {"300 K": [0.89, 0.9, 0.91, 1.04], "600 K": [0.9, 0.9, 0.91, 1.04], "900 K": [0.9, 0.9, 0.91, 1.04]}, "conductivity_mass_in_electron_masses": {"300 K": [0.47, 0.47, 0.47, 0.51], "600 K": [0.47, 0.48, 0.48, 0.52], "900 K": [0.48, 0.48, 0.49, 0.52]}, "seebeck_mass_in_electron_masses": {"300 K": [0.47, 0.47, 0.43, 0.45], "600 K": [0.44, 0.44, 0.44, 0.49], "900 K": [0.45, 0.45, 0.45, 0.51]}, "overlap_of_these_bands_eV": 1.34}, "ground_state": {"method": "r²SCAN", "program": "dft", "energy_above_hull_meV_per_atom": 20, "magnetic_order": "none"}, "notes_on_the_results": {"notes": ["The undoped crystal's own electrons and holes change the coefficient by 10 μV/K or more up to 10²¹ per cm³ at 300 K, up to 10²¹ at 600 K and up to 10²¹ at 900 K, and the second set's often at heavier doping and lower temperature too. Those values, of which some even have their sign reversed, hang on the overlap, and on giving electrons and holes the same relaxation time. r²SCAN can close a real gap.", "The bands have an overlap of 1.34 eV, against an overlap of 1.33 eV without spin–orbit coupling. A narrow gap or an overlap can change much with the method, and these results with it.", "Within 0.3 eV of their top, the valence bands have maxima at a point near k = (0, 0, 0.4) (2 valleys). Here k is in the reciprocal axes of the conventional cell. Valleys with a barrier of under 15 meV between them count as one.", "BoltzTraP2 interpolated the bands from 593 k-points that symmetry leaves distinct, and misses further points in and around the overlap by about 5 meV.", "If the real crystal has a gap, even HSE06 may leave it too narrow or closed, since the structure was relaxed without one, which can move the bonds that set it.", "The undoped values hang on the overlap, and the coefficient above all on the assumption that electrons and holes have the same relaxation time.", "No doping that was calculated gives the coefficient the carriers' own sign, so they have no power factor.", "The remaining notes are on the crystal's structure and ground state.", "The crystal lies 20 meV per atom above another structure of this formula, one from the Materials Project in space group R-3m."]}, "run_times": {"this_property": ["r²SCAN+SOC single point with band energies, 3 runs (3 atoms, 972 k-points): from 7 s (bands at 94 k-points) to 10 s (bands at 287 k-points) on 16 vCPUs (AMD EPYC), summing to 25 s.", "BoltzTraP2, band interpolation and Boltzmann transport (3 atoms, 7 bands, 593 irreducible k-points): 11 s on 4 vCPUs (AMD EPYC).", "BoltzTraP2, band interpolation and search for valleys (3 atoms, 7 bands, 593 irreducible k-points): 9 s on 4 vCPUs (AMD EPYC).", "Together these used 8.0 vCPU-minutes."]}}